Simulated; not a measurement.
{"step": "Mo((CH3)3CN)2(N(CH3)2)2* → Mo((CH3)3CN)2(CH3NCH2)(N(CH3)2)* + H*", "covered_by": "O*, 16 in the cell, or 9.1 a nm²", "face": "Mo(110)", "about": "Part of a network of reactions for the thermal atomic layer deposition of Mo on itself. The slab was cut from the crystal at rev-vdW-DF2's lattice (a = 3.149 Å), and is 6.7 Å thick, with its lowest 50% of atoms held. In rev-vdW-DF2's tests of this slab with Cl, CO and an adatom, a finer k-mesh than the energies' moved an energy of adsorption by up to 0.03 eV (1.5%), a wider cell (where the site was the same) by 0.02 eV (0.8%), and more held layers by 0.02 eV (0.9%), where the percentages are of those energies' mean size. ", "method": "Plane-wave PAW DFT in our DFT code. rev-vdW-DF2 made the structures and vibrations, from starts that learned potentials proposed, and r²SCAN+rVV10, optB88-vdW and RPBE are single points on those structures. optB88-vdW is close kin to rev-vdW-DF2, so their agreement shows little. RPBE has no dispersion, so it binds large fragments too weakly, to the slab and to each other. A star marks what is adsorbed. Energies are electronic, with no zero-point energy unless they say so. PET-MAD ran with D3 dispersion. The slab is Mo100, with its lowest 50 atoms held, in a cell of 1.75 nm² by 25 Å, with a dipole correction. Its k-mesh is 2×2 shifted for structures and 3×3 for energies, which are extrapolated from a Gaussian smearing of 0.2 eV. Each energy had a search for lower electronic states. rev-vdW-DF2's also tested for a magnet, and the other methods have spin only where it found one. In a bond or a structure the slab's atoms are marked (s) and the layer's (l), and z is from the slab's highest atom under the layer alone. Atoms count as bonded within 1.22 times the sum of their covalent radii plus 0.1 Å, and hollows of different stacking aren't told apart. Wavenumbers are with the slab held still, so by the reduced mass the stretch of a bond to one of its atoms is too low, by up to about half where that atom is much the lighter. The layer is held still too, so the stretch of a heavy atom's bond to one of its light atoms can be several times too low. The layer's copies are spectators, and whatever the equation names is added to them. Every structure has that same count, which stay whole on the slab but are arranged anew, and its energy is taken against the layer alone, as its own search arranged it, which needn't be the lowest way. What is added can squeeze the spectators into the rest of a small cell, which can cost more than on a wide face at this coverage. Only a metal atom that is added, bare or in a complex, may bond to spectators, and not if one of its ligands is their like. Any other bond to one counts as another species, and so as another step. Whether such a layer would form, or last at a process's temperature, isn't tested here. Each reactant and product is at its lowest found, in a cell of its own with the whole layer. But Mo((CH3)3CN)2(N(CH3)2)2* was sought by landing the free molecule, so a lower form may lie behind a barrier. A path may pass through such a form, and the values still count from the given one.", "the_layer_alone_in_rev-vdW-DF2": {"copies_by_their_bonds": {"O to 3 Mo": 15, "O to 4 Mo": 1}}, "search": "The learned potential PET-MAD began 18 scans and 40 guesses with the bonds half made, tried tops in 80 further arrangements of the spectators, and refined the lowest. DFT tried 3 of its lowest paths, and a lower one may exist. Moves between sites, of the spectators too, are taken to be faster than the step.", "known_errors": ["Against 15 barriers of small molecules on Ru, Rh, Ir and NiAl, derived from measurements (three are those of functionals that match molecular beams, one of them RPBE), the mean absolute error was 0.41 eV (46% of the mean size) in rev-vdW-DF2, 0.50 (55%) in r²SCAN+rVV10, 0.35 (39%) in optB88-vdW and 0.16 (18%) in RPBE. On average rev-vdW-DF2 put the 7 from the gas 0.56 eV (77%) too low, the 5 splittings on the surface 0.29 eV (31%) too low and the 3 recombinations 0.28 eV (22%) too high. In rev-vdW-DF2, 29 differences between them of over 0.2 eV (0.87 on average) were 58% off, and 86% had the right sign. So rev-vdW-DF2 missed our pass mark (0.2 eV and 25%, with differences under 50% off and 85% right in sign). RPBE met it. Trends between faces are barely tested. No measured case had a halogen, a precursor or a large ligand, or was on Mo or a silicide.", "In all 26 whole reactions that were checked against tabulated enthalpies (of metal halides, carbonyls and RuO₄), all four methods put the way from the gaseous precursor to the film too far uphill, by a mean 1.6 to 1.9 eV a molecule (47% to 57% of the mean size). Their spread doesn't show this error, and how it's shared among the steps is unknown.", "That check is of clean faces. Among spectators only two values were checked, water's binding among O on Ru and CO's barrier to burning among O on Rh (with 0.44 of a layer, against the measured 0.5), and the mean absolute error was 0.18 eV (20% of the mean size) in rev-vdW-DF2, 0.33 (37%) in r²SCAN+rVV10, 0.18 (21%) in optB88-vdW and 0.27 (30%) in RPBE. These are too few for a pass.", "A lower arrangement may exist. A fragment that is no step's reactant has seldom had such a start.", "Of 161 random states and tops on covered faces, a search twice as long from another seed found one lower by over 0.1 eV for 29 (18%), by 1.12 eV at most, and only a higher one for 25. It found one for 1 of the 2 that had none.", "In 14 random cases with no spin in the narrower cells, VASP's r²SCAN+rVV10 gave the saddles' heights over their two ends within 0.008 eV of this program's on average (1.0% of their mean size), and 0.04 eV at worst."], "outcome": "The top is a saddle that was converged on DFT's forces, with a negative curvature along its mode. DFT relaxations from its two sides gave the structures before and after it. Those could stop at 0.05 eV/Å, so either may be a shelf and no true minimum.", "top_above_the_reactants_eV": {"covered": {"r²SCAN+rVV10": 0.61, "optB88-vdW": 0.58, "RPBE": 0.47}, "clean": {"rev-vdW-DF2": 0.42, "r²SCAN+rVV10": 0.45, "optB88-vdW": 0.49, "RPBE": 0.48}}, "top_above_the_free_molecule_eV": {"covered": {"rev-vdW-DF2": -2.39, "r²SCAN+rVV10": -2.92, "optB88-vdW": -2.48, "RPBE": 2.34, "range": "5.26 eV, 208% of their mean size (0.53 eV without RPBE)", "signs": "differ, but only by RPBE's"}, "clean": {"rev-vdW-DF2": -4.26, "r²SCAN+rVV10": -4.83, "optB88-vdW": -4.19, "RPBE": 0.05}}, "rise_of_the_top_from_the_clean_face_eV": {"rev-vdW-DF2": 1.87, "r²SCAN+rVV10": 1.9, "optB88-vdW": 1.71, "RPBE": 2.29, "range": "0.58 eV, 30% of their mean size (0.19 eV without RPBE)", "signs": "agree"}, "entrance": "PET-MAD pressed the molecule through the layer onto the slab and lifted it off in several ways, and DFT relaxed only the highest point of the lowest one or two, with the height of its centre held and springs that keep its bonds from stretching far, which can raise it. A point whose layer then moved by over 0.8 Å is passed over, so the easiest way in may be lower. It lay 3.5 Å from the slab, and at -0.67 eV against the free molecule in rev-vdW-DF2. So no clear barrier over the gas was seen, but the potential may hide one further in. The layer moved by up to 0.5 Å in that relaxation, so a point further in may lie higher.", "rates": {"about": "By transition-state theory, at kT/h over the highest in free energy of the top and the two sides, with no tunnelling, diffusion or count of equivalent paths. Where two fragments meet, a constant is per site, and is to be multiplied by both coverages. The adsorbate's atoms vibrate harmonically on a rigid slab, with imaginary modes and those under 50 cm⁻¹ raised to that, which understates the entropy of what is loosely bound. They leave out the layer's own vibrations and the entropy of its arrangements. The products apart have no energy here, so no rise to them is counted.", "°C": [200, 300, 400], "forward": {"rev-vdW-DF2_zero_point_change_to_the_top_eV": -0.14, "rev-vdW-DF2_prefactor_over_the_top_at_300_°C_per_s": "5.5e+12", "log10_rate_constant_per_s": {"rev-vdW-DF2": [7.9, 8.8, 9.4], "r²SCAN+rVV10": [7.7, 8.6, 9.3], "optB88-vdW": [8.0, 8.9, 9.5], "RPBE": [9.3, 9.9, 10.4], "range": [1.6, 1.3, 1.1], "range_without_RPBE": [0.3, 0.3, 0.2]}}, "from_the_gas": {"about": "Of an ideal gas that is trapped at every collision, and then either leaves or takes this step, on 15 sites a nm². It assumes a free way to where the path begins, which may be a ready hole in the layer, so the real chance may be orders of magnitude lower.", "collisions_per_site_and_s_at_10_Pa": [4500.0, 4100.0, 3700.0], "log10_chance_per_collision_if_the_way_in_is_free": {"rev-vdW-DF2": [0.0, 0.0, 0.0], "r²SCAN+rVV10": [0.0, 0.0, 0.0], "optB88-vdW": [0.0, 0.0, 0.0], "RPBE": [-37.5, -33.2, -30.1], "range": [37.5, 33.2, 30.1], "range_without_RPBE": [0.0, 0.0, 0.0]}}}, "in_rev-vdW-DF2": {"apart": {"Mo((CH3)3CN)2(N(CH3)2)2*": "Mo to 4 Mo; N to 1 Mo (×4); C to 1 Mo", "H*": "H to 3 Mo"}, "along_the_path": {"before": {"eV_against_the_top_on_the_structures_mesh": -0.32, "parting_C44–H46_Å": 1.1, "bonded": "Mo to 4 Mo; N to 1 Mo (×4)"}, "top": {"eV_against_the_top_on_the_structures_mesh": 0.0, "parting_C44–H46_Å": 1.41, "bonded": "Mo to 4 Mo; N to 1 Mo (×3); N to 2 Mo; C to 2 Mo; H to 2 Mo"}, "after": {"eV_against_the_top_on_the_structures_mesh": -0.34, "parting_C44–H46_Å": 2.03, "bonded": "Mo to 4 Mo; N to 1 Mo (×3); N to 2 Mo; C to 2 Mo; H to 3 Mo"}}, "at_the_top": {"bonds_to_the_slab_Å": {"Mo1–Mo(s)": [2.58, 2.61, 2.97, 2.98], "N15–Mo(s)": [1.99], "N29–Mo(s)": [2.05], "N34–Mo(s)": [2.29], "N43–Mo(s)": [2.27, 2.3], "C44–Mo(s)": [2.4, 2.58], "H46–Mo(s)": [1.96, 2.0]}, "own_bonds_Å": {"C2–C6": 1.54, "C6–C7": 1.53, "C6–C11": 1.54, "Mo1–N15": 2.01, "C6–N15": 1.5, "C16–C20": 1.55, "C20–C21": 1.54, "C20–C25": 1.54, "Mo1–N29": 1.99, "C20–N29": 1.51, "Mo1–N34": 2.17, "C30–N34": 1.48, "N34–C35": 1.48, "C39–N43": 1.48, "N43–C44": 1.42}, "bader_charge_e": -1.15, "bader_charges_e": {"Mo1": 1.19, "C2": 0.02, "C6": 0.33, "C7": 0.01, "C11": 0.01, "N15": -1.12, "C16": 0.02, "C20": 0.32, "C21": 0.02, "C25": 0.02, "N29": -1.1, "C30": 0.29, "N34": -1.08, "C35": 0.29, "C39": 0.28, "N43": -1.1, "C44": 0.16}, "work_function_eV": {"the_layer_alone": 5.62, "with_it": 4.3}, "wavenumbers_cm-1": "719i 71 83 88 96 109 118 138 156 163 172 182 188 203 209 216 221 225 230 236 238 247 259 266 276 280 284 290 297 305 319 327 331 356 359 385 386 400 415 445 456 486 495 506 515 521 536 559 573 716 764 774 863 891 894 896 898 903 905 916 926 931 986 988 1001 1003 1005 1009 1067 1086 1090 1094 1113 1124 1138 1147 1167 1168 1180 1183 1189 1196 1272 1334 1339 1340 1344 1362 1369 1372 1379 1386 1398 1400 1407 1416 1419 1424 1426 1431 1434 1437 1438 1441 1444 1447 1453 1458 1459 1463 1467 1469 2882 2888 2906 2926 2928 2935 2950 2951 2959 2961 2967 2975 2983 2986 3000 3003 3006 3008 3022 3032 3036 3042 3043 3045 3046 3072 3078 3083 3128", "to_the_nearest_spectators_Å": ["H41–O(l) 2.15", "H18–O(l) 2.16", "H37–O(l) 2.24"], "structure_Å": "Mo1 0.00 0.00 2.01; C2 -3.75 -0.80 3.84; H3 -4.12 -1.04 4.85; H4 -4.42 -1.27 3.11; H5 -3.80 0.29 3.72; C6 -2.32 -1.35 3.71; C7 -1.44 -0.76 4.82; H8 -0.42 -1.19 4.78; H9 -1.86 -0.99 5.81; H10 -1.36 0.34 4.74; C11 -2.39 -2.87 3.94; H12 -1.39 -3.31 4.09; H13 -2.90 -3.39 3.11; H14 -2.96 -3.06 4.85; N15 -1.70 -1.01 2.39; C16 2.84 2.54 3.84; H17 1.96 2.99 4.32; H18 3.11 3.12 2.95; H19 3.67 2.61 4.55; C20 2.63 1.04 3.52; C21 4.03 0.42 3.40; H22 4.03 -0.63 3.07; H23 4.51 0.44 4.40; H24 4.66 0.99 2.72; C25 1.91 0.43 4.73; H26 2.45 0.69 5.65; H27 1.85 -0.66 4.69; H28 0.89 0.84 4.83; N29 1.82 0.76 2.28; C30 -2.24 2.07 2.62; H31 -2.20 1.92 3.71; H32 -2.92 1.32 2.20; H33 -2.67 3.08 2.45; N34 -0.89 1.98 2.04; C35 -0.10 3.00 2.77; H36 -0.02 2.71 3.83; H37 -0.60 3.98 2.73; H38 0.90 3.10 2.35; C39 1.97 -2.52 2.76; H40 2.63 -1.66 2.61; H41 2.57 -3.44 2.75; H42 1.47 -2.43 3.74; N43 0.93 -2.54 1.70; C44 0.04 -3.63 1.92; H45 -1.02 -3.33 2.01; H46 -0.04 -4.73 1.04; H47 0.33 -4.30 2.75; Mo(s) -2.20 -1.29 0.48; Mo(s) 0.37 -1.35 -0.19; Mo(s) -0.51 1.35 -0.13; Mo(s) 2.13 1.13 0.29; Mo(s) 1.29 -3.86 -0.11; Mo(s) -1.40 -3.92 -0.19; O(l) 2.59 -4.81 1.09; O(l) 3.64 2.38 0.99; O(l) -0.93 5.40 1.04"}}, "notes": ["In RPBE the reactant lies above the free molecule at this structure, so barriers and rates from that state mean little there."], "run_times": ["a search for a fragment's layers with the learned potential PET-MAD (137 atoms): 3,365 s on 16 vCPUs (AMD EPYC).", "anneals by molecular dynamics, and relaxations with a learned potential, and not DFT (116 atoms): 121 s on one shared H100.", "relaxations with a learned potential, and not DFT (116 atoms): 2 s on one shared H100.", "rev-vdW-DF2 relaxation of a slab in our DFT code, 5 runs (116 atoms): 97 to 248 s each on 16 vCPUs (AMD EPYC).", "rev-vdW-DF2 single point on a slab in our DFT code, with a search for lower electronic states, 3 runs (116 atoms): 46 to 705 s each on 16 vCPUs (AMD EPYC).", "a search for a fragment's poses with the learned potential PET-MAD (147 atoms): 1,526 s on 16 vCPUs (AMD EPYC).", "a search for a step's saddles with the learned potential PET-MAD, 2 runs (147 to 163 atoms): 1,218 to 2,440 s each on 16 vCPUs (AMD EPYC).", "a search for a fragment's poses among spectators with the learned potential PET-MAD (163 atoms): 1,954 s on 16 vCPUs (AMD EPYC).", "rev-vdW-DF2 search for a saddle and its ends in our DFT code, with the learned potential PET-MAD choosing the steps (163 atoms): 3,291 s on 16 vCPUs (AMD EPYC).", "r²SCAN+rVV10 single point on a slab in our DFT code, with a search for lower electronic states, 2 runs (116 to 163 atoms): 399 to 450 s each on 16 vCPUs (AMD EPYC).", "optB88-vdW single point on a slab in our DFT code, with a search for lower electronic states, 2 runs (116 to 163 atoms): 96 to 138 s each on 16 vCPUs (AMD EPYC).", "RPBE single point on a slab in our DFT code, with a search for lower electronic states, 2 runs (116 to 163 atoms): 96 to 131 s each on 16 vCPUs (AMD EPYC).", "a run of our DFT code that needed more memory (163 atoms): 390 s on 16 vCPUs (AMD EPYC).", "rev-vdW-DF2 single point on a slab in our DFT code, with a search for lower electronic states (163 atoms): 500 s on 32 vCPUs (Intel Xeon).", "rev-vdW-DF2 force constants of an adsorbate by finite differences in our DFT code, 8 runs (163 atoms): 1,327 to 2,224 s each on 16 vCPUs (AMD EPYC, Intel Xeon)."]}